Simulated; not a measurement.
{"formula": "Fe2RuSi", "space_group": "Pmmm", "property": "optical response and colour of a metal", "method": {"name": "r²SCAN", "program": "dft", "known_error": "In our tests on 21 metals, its reflectance near 633 nm missed the measured one by 4 percentage points in the median, but by 19 to 28 in copper, TiN and AuAl₂, and in an earlier test by 38 in VN."}, "notes": ["The spectrum is that of independent particles, without local fields or spin–orbit coupling. The free electrons' damping isn't calculated, but taken as 0.1 eV. The transitions between bands are smeared by 0.1 eV, and their lifetimes, which would smooth peaks and dips, are left out.", "A reflectance is a flat surface's at normal incidence, and the colour is that of its mirror reflection in daylight. They and ε are means over polarisations. The film is free-standing and has that mean ε, and the sunlight is AM1.5G. The sphere is far smaller than the wavelength, and a value for a range is a mean over photon energy.", "These are the figures of the magnetic order that is given, and can change much with that order. The plasma energy and colour can be far off if the moments are false.", "The lowest plasmon is taken as the first energy at which ε₁ rises through zero with an ε₂ under 2, or under 5 if that zero is sharp. The strongest peak of energy loss can lie far higher. Over 8 eV ε₁ often grazes zero, so the plasmon can be many eV wide, and another zero could have counted. Its energy hasn't been tested against measurement.", "The remaining notes are on the crystal's structure and ground state.", "r²SCAN puts the magnetic metals Cr, Fe and Co too low in energy beside many of their compounds, so one that has been made can seem unstable, most of all where that element is among its competing phases.", "r²SCAN can give a metal moments that are too large, or that the real one lacks, and can choose the wrong order."], "caution": "The crystal's structure or ground state is in some doubt; see the notes after the results.", "values": {"unscreened_plasma_energy_of_free_electrons_eV": 3.7, "least_unscreened_plasma_energy_over_polarisations_eV": 1.26, "polarisation_of_plasmon_and_onset": "along b", "lowest_plasmon_eV": 20.58, "interband_onset_eV": null, "reflectance_percent": {"450 nm": 55, "550 nm": 58, "633 nm": 60, "650 nm": 60}, "permittivity_at_633_nm": {"ε1": 2.8, "ε2": 31}, "interband_ε2": {"0.5 eV": 44, "0.75 eV": 31, "1 eV": 31, "1.25 eV": 36, "1.5 eV": 32, "2 eV": 30, "3 eV": 17, "5 eV": 7.9}, "colour_CIELAB": {"L*": 81, "a*": 1, "b*": 3, "C*": 3}, "sunlight_absorbed_by_an_opaque_piece_percent": 41, "daylight_through_a_10_nm_film_percent": 17, "width_of_hyperbolic_range_eV": 0.0, "absorption_of_a_small_sphere_in_water_um2_per_um3": {"400 to 700 nm": 12, "700 to 1350 nm": 3.4}, "mean_interband_ε2_from_800_to_2500_nm": 33}, "structure": {"cell": {"a": 2.926, "b": 3.965, "c": 4.169}, "sites": [["Fe", "1a", 0, 0, 0], ["Fe", "1f", 0.5, 0.5, 0], ["Ru", "1d", 0.5, 0, 0.5], ["Si", "1g", 0, 0.5, 0.5]], "relaxed_in": "r²SCAN", "starting_structure": "a calculated one from the Alexandria database"}, "ground_state": {"method": "r²SCAN", "program": "dft", "energy_above_hull_meV_per_atom": 72, "magnetic_order": "antiferromagnetic"}, "notes_on_the_results": {"notes": ["The free electrons' plasma energy is 3.70 eV (4.3 along a, 4.6 along b and 1.3 along c). The plasmon is given for light polarised along b, where the crystal conducts best. That polarisation's ε₁ first rises through zero at 0.80 eV, but with an ε₂ of 46 that is too damped to count as a plasmon. The lowest zero that is sharp, or has little loss, is the plasmon at 20.58 eV.", "Up to 8 eV, the mean ε₂ of the transitions between bands has a local peak of 36 at 1.2 eV. For light polarised along b, the ε₂ of the transitions between bands is already over 1 at 0.3 eV, the lowest energy that is looked at, so no onset is given. A clear window, in which it stays under 1 just above the plasmon, is looked for only where the plasmon lies under 5 eV.", "At 633 nm, by axis, ε is 0.53 + 27i along a, −4.5 + 26i along b and 12 + 40i along c. Depending on the polarisation, it reflects 58% along a, 61% along b and 61% along c, a contrast of 3 points.", "The absorption of a small sphere of it in water has no strong, clear peak between 0.5 and 5 eV, but rises to 59 μm² per μm³ by 5 eV. The sphere's plasmon needs ε₁ near −3.5 and a small ε₂.", "From 6.43 eV to 7.90 eV, ε₁ is negative for one polarisation and positive for another, and that is the widest of several such stretches. But to count as hyperbolic it has to be larger in size than ε₂ in both, and no such range is 0.05 eV wide. Within that stretch it comes nearest at 7.44 eV, where ε is 1.3 + 7.5i along a, −1.5 + 7.4i along b and −0.34 + 7.5i along c.", "The remaining notes are on the crystal's structure and ground state.", "Another structure of this formula, one built by analogy in space group F-43m, lies 39 meV per atom below the crystal."]}, "run_times": {"this_property": ["r²SCAN single point with independent-particle optics (8 atoms, 864 k-points, 432-point k-mesh for the optics, 116 bands, k·p interpolation between the k-points, spin-polarised): 60 s on 16 vCPUs (Intel Xeon)."]}}